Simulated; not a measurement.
{"film": "amorphous In–Ga oxide (In:Ga = 2:1)", "defect": "one F in place of an O", "series": "F atoms in place of O in amorphous In–Ga oxide (In:Ga = 2:1), from site to site", "method": "Plane-wave PAW DFT in our DFT code, at the one k-point (¼, ¼, ¼) and at the film's own fixed lattice. r²SCAN found the structures, with the middle of a smooth cutoff at 330 eV in the searches and then at 540 eV. HSE06, DD-PBE0 and HISS are single points at those structures, at 510 eV. DD-PBE0 has 1/ε∞ = 0.259 of exact exchange, by the film's calculated ε∞, and HISS is a double range-separated hybrid. An even number of electrons was relaxed without spin, and then tested for a lower magnetic state in r²SCAN, but not in the hybrids. \"HSE06, relaxed\" is no single point, but has each structure converged again in HSE06. At each charge DFT relaxed starting structures about the site. Where a first round of those gave a form of the wanted sort, with an even number of electrons, a learned potential proposed more. The lowest form of that sort was taken, which needn't be the lowest in the cell. Where hops were searched, it then settled, step by step, into any lower minimum that it reaches with its charge kept, either over less than 0.2 eV or, if that minimum is no hop away, by a way no higher than its lowest hop. The film wasn't annealed about it. At +1 it's the ion F⁻ at the chosen O's site, or within 2.5 Å of it. At −1, r²SCAN searched for a form that traps two further electrons on metals, of which one lies within 4.2 Å of that site or of the ion. Where there is none, or the level (+1/−1) lies over the conduction edge, it's a shallow donor as far as this search shows, and any such trap is at most metastable. Its starts had the ion at or beside its site, so that form and level are for an ion that has had no time to diffuse away. Parting into a neutral vacancy and a distant ion is often lower, and is estimated apart, where both were calculated. That adds the vacancy's formation energy to that of the added ion that is its cell's lowest in r²SCAN, with no interaction or barrier. Charge 0 wasn't searched, since all three traps of one electron that we tested gave it to the band in a larger cell. A formation energy has the Fermi level at the same method's conduction edge, counts F from ½F₂ and O from ½O₂ at rest, and has Kumagai and Oba's correction for a charge's images. A level (q/q′) is the Fermi level at which those charges' lowest forms tie. Unless they say otherwise, levels are counted from the same method's conduction edge in the perfect cell, with its atoms at rest, so a positive one is in the band. The valence edge is that cell's highest filled level, and a level under it means that the holes would rather be in the band. Two charges' forms may lie at different places, and what is calculated from both then includes the energy of that move. The edges are from a 2×2×2 mesh through Γ. Electrons that spread over more than a quarter of the atoms are the band's, and give no value. Atoms' charges and spins, lengths and harmonic wavenumbers are r²SCAN's, the last with all but the defect's own atoms held. A free energy adds the ideal gases, those atoms' modes and an O₂'s spin states, less the chosen O's three modes for each O of the film that those atoms include or replace, and no other change in the film's vibrations or edges. To see whether the glass itself had relaxed, each of r²SCAN's forms was undone and relaxed, which can miss a gain. A form one hop away wasn't, and may include one. It's the end of a hop that was recorded, and others may end lower. In, Ga and Zn count as bonded to O, F or N within 2.65, 2.35 and 2.5 Å, and to Cl within 0.35 more. Two anions are bonded within 2.1 Å, or 2.3 with Cl. A metal's count of O leaves out an added O₂. Its bond to O is broken or made if it passes that length by 0.15 Å on both sides. Coordinates are in Å from the middle of the defect's anions, or from the O that has most of a lone hole, as are a form's distances to the chosen site and to other forms. The film's change leaves out any atom that is added or taken out, with its bonds.", "film's_making": "The film is modelled by 8 cubic, periodic and stoichiometric cells of 180 atoms, with no surface and no hydrogen of their own. A learned potential cooled each from a melt, at 10 K/ps from 1,900 to 700 K, at no pressure. r²SCAN relaxed the cells to zero pressure, though a cube keeps a shear stress of about 1 GPa, and aged them: it put a vacancy (neutral, and +2) or a proton at each O, or a hydride beside each metal atom, relaxed, undid that and relaxed again, and kept any form that was over 0.04 eV lower with no O–O or metal–metal bond. A wider search can still find lower ones. A sputtered or ALD film isn't made so, and its structure may differ.", "known_errors": "At 30 sites of ten such defects in three compositions, r²SCAN's search was repeated with up to twice the starts and other random shakes. Of their 55 forms, 51 kept their energy within 0.05 eV. The other four differed by 0.3 to 0.5 eV (20 to 35% of r²SCAN's mean gap), two each way, so a search can miss a lower form. The two that fell were among the five traps beside F or Cl, so the level (+1/−1) may well be too high, there by 0.15 eV. In cells four times as large, relaxed again in r²SCAN at the lower cutoff and with no new search, 55 formation energies moved by 0.13 eV, and 39 levels by 0.12 (root mean squares; both about 9% of that gap). Those of charged added O, of two holes and of two trapped electrons moved by up to 0.5. At the same structures, 16 r²SCAN levels differed in VASP by 0.04 eV, and 47 formation energies by 0.08 (root mean squares; 3 and 6% of that gap). From each method's conduction edge, 27 two-electron levels of added O, and of N, F or Cl in an O's place, lay on average 0.60 eV higher in r²SCAN than in the RPA with G₀W₀'s edge, and 0.42 higher in HSE06 (20 and 14% of G₀W₀'s gap). DD-PBE0's and HISS's differed from the RPA's by 2 and 4% of it (root mean squares).", "lab_check": "No energy or level of this defect in an amorphous film was compared with a measurement, so those and their trends with composition are unchecked. In crystals, the enthalpies of making ZnF₂ and GaF₃ from their metals' oxides and F₂, with O₂ given off, were compared with measured ones, at 298 K and with r²SCAN's harmonic modes. HSE06's were 2.5% off (0.05 eV for each F; a root mean square), within our bar of 0.2 eV, r²SCAN's and DD-PBE0's 3%, and HISS's 6%. In crystalline In₂O₃ and ZnO, r²SCAN's search found no form that traps further electrons. That agrees with measured films of In₂O₃ and (Mg,Zn)O, in which F is a shallow donor, though most of their F gives no carrier. HSE06's gap of amorphous InGaZnO₄ is 21% under measured ones, and DD-PBE0's and HISS's are 8 to 9% over.", "cell": {"atoms": "In48 Ga24 O108", "side_Å": 13.11, "film's_density_g/cm³": 6.44}, "site": "cell 8, site 99 (In2Ga2), an O that was chosen at random, apart from its cell's others", "that_O_in_the_perfect_film": {"its_metals_(and_how_many_O_each_has)": "Ga at 1.85 Å (4 O), In at 2.17 Å (6 O), In at 2.18 Å (6 O), Ga at 2.23 Å (5 O)", "Bader_charge_e": -1.32, "electron's_potential_energy_over_the_mean_at_O_eV": -0.34, "atoms_within_3.5_Å_of_it_xyz": "O 0.00 0.00 0.00; Ga 1.16 -1.01 1.02; In -0.78 1.78 0.97; In -0.94 -1.37 -1.41; Ga 0.88 1.23 -1.64; O -0.28 2.51 -0.90; O 0.50 -0.27 -2.67; O 0.06 -2.37 1.61; O 2.52 1.10 -0.84; O 1.22 2.23 1.67; O 2.73 -1.51 0.26; O -2.12 0.04 -2.30; O 1.35 -0.40 2.82; O 0.42 -3.00 -1.24; O -2.85 1.64 0.60; O -2.31 -2.50 -0.17"}, "cell's_gap_eV": {"r²SCAN": 1.36, "HSE06": 2.33, "DD-PBE0": 3.1, "HISS": 3.3, "HSE06, relaxed": 2.37}, "calculated_static_permittivity_in_the_correction": 14.8, "charges": [{"charge": "+1", "starting_structures": "26", "it_is": "a fluoride ion", "its_anions": [{"atom": "F", "its_metals_(and_how_many_O_each_has)": "Ga at 1.92 Å (3 O), In at 2.29 Å (5 O), In at 2.33 Å (5 O)", "Bader_charge_e": -0.8}], "from_the_chosen_site_Å": 0.24, "film's_change": {"furthest_move": "Ga by 0.32 Å"}, "atoms_within_3.5_Å_xyz": "F 0.00 0.00 0.00; Ga 1.33 -1.00 0.97; In -0.71 2.03 0.78; In -0.90 -1.29 -1.72; O 0.11 -2.24 1.48; Ga 1.15 1.48 -2.03; O -0.11 2.53 -1.12; O 0.57 -0.10 -2.80; O 2.56 1.13 -0.95; O 1.27 2.32 1.48; O 1.46 -0.27 2.69; O 2.82 -1.41 0.08; O -2.03 0.22 -2.44; O 0.48 -2.84 -1.40; O -2.23 -2.33 -0.36; O -2.75 1.76 0.42; O -1.06 1.49 2.83", "its_own_atoms'_wavenumbers_cm⁻¹": [406, 289, 203], "formation_energy_eV": {"r²SCAN": -0.9, "HSE06": -0.75, "DD-PBE0": -0.42, "HISS": -0.4, "HSE06, relaxed": -0.7}, "of_which_the_images'_correction_in_r²SCAN_eV": 0.1, "to_add_for_a_free_energy_eV": {"against": "1 bar of F₂ and 0.2 bar of O₂", "250 °C": -0.09, "400 °C": -0.12}}, {"charge": "−1", "starting_structures": "52, of which 29 shared their charge with a band, or had no bond to hold it", "it_is": "a fluoride ion, with two electrons trapped near it", "its_anions": [{"atom": "F", "its_metals_(and_how_many_O_each_has)": "Ga at 1.91 Å (3 O), In at 2.22 Å (5 O), In at 2.44 Å (4 O)", "Bader_charge_e": -0.8}], "trapped_electrons": {"of_the_highest_filled_level": "In with 4 O has 19% (and gains 0.59 e), In with 5 O has 17% (and gains 0.52 e)", "closest_of_those_metals": "In–In at 2.86 Å, against 3.49 in the perfect film"}, "from_the_chosen_site_Å": 0.37, "film's_change": {"furthest_move": "O by 2.32 Å", "move_over_0.5_Å": "8 O, 1 Ga and 1 In", "bonds_broken": "3 In–O and 2 Ga–O", "bonds_made": "5 In–O and 4 Ga–O"}, "atoms_within_3.5_Å_xyz": "F 0.00 0.00 0.00; Ga 1.34 -1.02 0.90; In -0.60 2.04 0.62; In -1.13 -1.16 -1.83; O 0.16 -2.31 1.38; O 0.70 2.52 -0.97; O 0.42 0.01 -2.89; O 1.51 -0.35 2.64; O 1.29 2.28 1.57; O 2.76 -1.35 -0.13; O 0.38 -2.74 -1.55; Ga 1.59 1.44 -2.37; O -1.04 1.42 2.71; O -2.66 1.84 0.16; O -2.22 -2.52 -0.41; O 2.97 1.28 -1.11", "its_own_atoms'_wavenumbers_cm⁻¹": [423, 271, 182], "trapped_electrons'_Kohn–Sham_level_from_the_conduction_edge_eV": {"r²SCAN": -0.61, "HSE06": -1.21, "DD-PBE0": -1.93, "HISS": -1.81, "HSE06, relaxed": -1.28}, "formation_energy_eV": {"r²SCAN": 1.08, "HSE06": 1.01, "DD-PBE0": 0.68, "HISS": 0.86, "HSE06, relaxed": 0.98}, "of_which_the_images'_correction_in_r²SCAN_eV": 0.04, "to_add_for_a_free_energy_eV": {"against": "1 bar of F₂ and 0.2 bar of O₂"}}], "between_the_charges'_forms_in_r²SCAN_Å": {"+1 and −1": 0.2}, "levels_from_the_conduction_edge_eV": {"(+1/−1)": {"r²SCAN": 0.99, "HSE06": 0.88, "DD-PBE0": 0.55, "HISS": 0.63, "HSE06, relaxed": 0.84}}, "stablest_of_these_charges_at_the_conduction_edge,_before_any_hop": {"r²SCAN": "+1", "HSE06": "+1", "DD-PBE0": "+1", "HISS": "+1", "HSE06, relaxed": "+1"}, "those_methods_agree_on_it": true, "formation_energy_of_this_site's_bare_vacancy,_before_any_settling_elsewhere,_by_charge_eV": {"+2": {"r²SCAN": 2.88, "HSE06": 3.04, "DD-PBE0": 3.74, "HISS": 4.21, "HSE06, relaxed": 3.1}, "0": {"r²SCAN": 3.94, "HSE06": 3.71, "DD-PBE0": 3.74, "HISS": 4.12, "HSE06, relaxed": 3.7}}, "energy_of_filling_it_from_½F₂,_with_electrons_at_the_conduction_edge_eV": {"from charge 0 to +1": {"r²SCAN": -4.83, "HSE06": -4.46, "DD-PBE0": -4.16, "HISS": -4.52, "HSE06, relaxed": -4.41}, "from charge +2 to +1": {"r²SCAN": -3.78, "HSE06": -3.78, "DD-PBE0": -4.16, "HISS": -4.61, "HSE06, relaxed": -3.81}}, "if_it_parts_into_that_vacancy_and_a_distant_ion": {"added_ions_compared_in_this_cell": 2, "formation_energy_of_the_lowest_at_−1_eV": {"r²SCAN": -3.05, "HSE06": -2.8, "DD-PBE0": -3.15, "HISS": -3.33, "HSE06, relaxed": -2.79}, "its_sum_with_the_neutral_vacancy's_eV": {"r²SCAN": 0.89, "HSE06": 0.92, "DD-PBE0": 0.59, "HISS": 0.8, "HSE06, relaxed": 0.92}, "that_sum_over_the_searched_form_at_−1_eV": {"r²SCAN": -0.19, "HSE06": -0.09, "DD-PBE0": -0.09, "HISS": -0.06, "HSE06, relaxed": -0.06}, "level_(+1/−1)_with_that_sum,_from_the_conduction_edge_eV": {"r²SCAN": 0.89, "HSE06": 0.83, "DD-PBE0": 0.5, "HISS": 0.6, "HSE06, relaxed": 0.81}}, "notes": ["In r²SCAN, HSE06, DD-PBE0, HISS and relaxed HSE06 it's a shallow donor here, unless the ion can leave its site behind, and this form at −1 is at most metastable."], "note_on_the_runs": "A run of rough relaxations has up to four, with the time of all and the steps of the longest.", "run_times": ["rough r²SCAN relaxations of a search, in our DFT code, 32 runs (180 atoms): 66 to 3,239 s each on 4 vCPUs (AMD EPYC, Intel Xeon).", "relaxations with a learned potential, and not DFT (180 atoms): 6 s on one shared H100.", "r²SCAN relaxation and single point, in our DFT code, 3 runs (180 atoms): 176 to 492 s each on 8 vCPUs (AMD EPYC, Intel Xeon).", "single points in HSE06, DD-PBE0, HISS, with the search for lower states, in our DFT code, 2 runs (180 atoms): 40 to 42 s each on one H100.", "HSE06 relaxation and single point, in our DFT code, 2 runs (180 atoms): 22 to 25 s each on one H100.", "r²SCAN force constants by finite differences, in our DFT code, 3 runs (180 atoms): 180 to 689 s each on 8 vCPUs (AMD EPYC, Intel Xeon).", "the molecule F₂ in each method, with its modes, in our DFT code (2 atoms): 170 s on 8 vCPUs (AMD EPYC).", "the molecule O₂ in each method, in our DFT code (2 atoms): 82 s on one H200.", "rough r²SCAN relaxations of a search, in our DFT code (180 atoms): 48 s on 8 vCPUs (AMD EPYC).", "single points in HSE06, DD-PBE0, HISS, with the search for lower states, in our DFT code (180 atoms): 38 s on one H200.", "HSE06 relaxation and single point, in our DFT code (180 atoms): 20 s on one H200.", "single points in r²SCAN, HSE06, DD-PBE0, HISS, with the search for lower states, in our DFT code (180 atoms): 149 s on one H200.", "single points in HSE06, with the search for lower states, in our DFT code (180 atoms): 36 s on one H200."]}